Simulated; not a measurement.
{"formula": "Mn2Rh3Sn", "space_group": "Cmmm", "property": "magnetocrystalline anisotropy and orbital moments", "method": {"name": "r²SCAN with spin–orbit coupling, in the projected form, by second variation, summed by tetrahedra", "program": "dft", "known_error": "On 20 ferromagnetic metals in our tests, given their measured structures and orders, it had the measured easy direction for 16 and the anisotropy constant within a factor of two for 10, but another order can reverse its sign. r²SCAN has no unique form for spins that can tilt. On 60 random magnets with small cells, in the DFT code but with smearing, older PAW data and coarser k-meshes, the spin–orbit part in its multicollinear form, which we trust less, differed from the projected form's by a median of 21%, and had the other sign for 6. In the projected form, second variation came within 10% of self-consistent runs for 56 of the 58 of those that had both."}, "notes": ["These values belong to the calculated collinear order, which may well not be the real one, and another order would have others.", "The anisotropy field is 2K/M, the magnetic hardness is √(K/μ₀M²), and the bound on the energy product is for a coercivity as large as that field.", "The anisotropy is for 0 K, and includes the dipolar energy. We haven't tested the orbital moments against measurements.", "An element's sites are numbered as they come in the structure.", "The remaining notes are on the crystal's structure and ground state.", "r²SCAN can give a metal moments that are too large, or that the real one lacks, and can choose the wrong order.", "r²SCAN's large moments on Mn made several metals' volumes over 5% too large in our tests."], "structure": {"cell": {"a": 4.388, "b": 13.196, "c": 6.174}, "sites": [["Mn", "2a", 0, 0, 0], ["Mn", "2d", 0, 0, 0.5], ["Mn", "4i", 0, 0.3331, 0], ["Rh", "4l", 0, 0.5, 0.2418], ["Rh", "8n", 0, 0.1672, 0.2474], ["Sn", "4j", 0, 0.3394, 0.5]], "relaxed_in": "r²SCAN", "starting_structure": "a calculated one from the Alexandria database"}, "values": {"anisotropy_constant_MJ_per_m3": 0.26, "anisotropy_energy_meV_per_magnetic_atom": 0.073, "easy_axis": "c", "hard_axis": "b", "direction_is_clear_of_the_k_point_error": true, "anisotropy_field_T": 0.54, "magnetic_hardness_parameter": 0.47, "bound_on_the_energy_product_kJ_per_m3": 294, "spin_magnetisation_T": 1.22, "orbital_moments_μB": {"spins along c": {"Mn1": 0.018, "Mn2": 0.018, "Mn3": 0.017, "Rh1": 0.014, "Rh2": 0.013}, "spins along a": {"Mn1": 0.017, "Mn2": 0.017, "Mn3": 0.018, "Rh1": 0.012, "Rh2": 0.014}}}, "ground_state": {"method": "r²SCAN", "program": "dft", "energy_above_hull_meV_per_atom": 20, "magnetic_order": "ferromagnetic"}, "notes_on_the_results": {"notes": ["Spin–orbit coupling is added to the collinear state by second variation. In r²SCAN the spin moments within atomic spheres are Mn1 4.01, Mn2 4.04, Mn3 3.98, Rh1 0.51, Rh2 0.46 μB. The magnetic atoms are taken to be those of Mn1, Mn2 and Mn3.", "The easiest direction is c. Spins along a cost 0.073 meV per magnetic atom more, and along b, the hardest, 0.089. The barrier between the first two is K = 0.262 MJ/m³, to within about 0.032 from the k-points and how they are summed.", "In meV per magnetic atom, the energy along a less that along c is made of +0.099 from spin–orbit coupling in second variation with smearing, +0.003 from removing the smearing and −0.029 from the dipolar fields between the atoms (without a sample's shape). Half the change in each element's spin–orbit energy is Mn +0.030, Rh +0.060, Sn +0.010. That splits what two elements cause together equally between them, and would add up to the first part if second order were exact.", "Orbital moments are means over a site's atoms, projected on orthogonalised (Löwdin) atomic orbitals, in second variation, and positive where parallel to the atom's spin.", "The dipolar part is summed over the spin density of the run without spin–orbit coupling. It leaves out each atom's field on itself, taking an atom to be all the points that lie nearest to it.", "In its projected form, r²SCAN sees the spin density only along the direction that is being tested, so a tilt of the spins away from that direction has no exchange field.", "The finest k-mesh has 2,400 points. The directions' energies are summed on it by tetrahedra, which have no smearing but converge more slowly with the k-mesh. The density, the spin and orbital moments and the elements' shares have a Gaussian smearing of 0.1 eV. The PAW data and the cutoff, of 528 eV, are the defaults of the DFT code."]}, "run_times": {"this_property": ["r²SCAN single point (12 atoms, 300 k-points, spin-polarised): 30 s on 8 vCPUs (Intel Xeon).", "NumPy and SciPy, dipolar sum over the spin density: 7 s on 8 vCPUs (Intel Xeon).", "r²SCAN single point with force-theorem magnetic anisotropy, continued from the converged state (12 atoms, 300 k-points, 2,400-point k-mesh for the non-self-consistent bands, spin-polarised): 5.3 min on 8 vCPUs (Intel Xeon).", "Together these used 48 vCPU-minutes."]}}